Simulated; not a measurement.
{"formula": "SrLaGe4", "space_group": "I-4m2", "property": "orbital make-up of the electronic states", "method": {"name": "r²SCAN, with Löwdin's projections of the states", "program": "our DFT code", "known_error": "In our tests on 61 crystals, our DFT code and VASP agreed within 0.05 eV on a centre and 1 point on a share nine times in ten, but another choice of orbitals often changes a share by 10 to 60% of itself, and typically moves a centre by 0.1 eV, or by 0.3 for an early metal's d and 0.7 for a metal's p."}, "notes": ["Our DFT code projects the states on free atoms' orbitals, made orthogonal by Löwdin's method, and our own script averages over energy, so counts and shares are approximate.", "A shell's centre is the mean energy of the middle 80% of its filled states, over all its element's atoms, and its marks are the means around their 10% and 90% points. Its count includes its share of the bonds, so a formally empty shell has one too.", "Energies are from the Fermi level, and states are counted down to −12 eV, or −17 for La 5d, Ge 4s and Ge 4p. A shell may have gaps between its marks, so its centre is a mean and needn't be a level. Weight in a distant band can pull a mark far out, and the centre too.", "Densities of states are of both spins, and are converged to about 5%, except beside narrow peaks and in dips. Those at the Fermi level are averaged over about 0.1 eV, so beside a steep edge they take in its tail.", "The rest of the states lies in shells that aren't named, such as most elements' outer s, or in no orbital, as between the atoms. Most metals' empty p shells aren't projected on, so their neighbours' counts and shares take in part of that weight.", "The empty d shell of Sr is projected on for the shares, and not for the counts.", "The d shells of Sr and La are wide enough to take in part of the neighbours' states, so their weight in the filled states and at the Fermi level can be too high.", "The f shell of La is empty in the free atom, so its count is mixed in from other states, and its weight in the filled states and at the Fermi level depends much on the projection."], "values": {"filled_shells": {"La 5d": {"electrons_per_atom": 2.1, "centre_eV": -2.42, "lower_mark_eV": -8.2, "upper_mark_eV": -0.6}, "La 4f": {"electrons_per_atom": 0.2, "centre_eV": -1.44, "lower_mark_eV": -5.3, "upper_mark_eV": -0.2}, "Ge 4s": {"electrons_per_atom": 1.4, "centre_eV": -8.91, "lower_mark_eV": -11.5, "upper_mark_eV": -3.0}, "Ge 4p": {"electrons_per_atom": 2.9, "centre_eV": -3.37, "lower_mark_eV": -8.2, "upper_mark_eV": -1.1}}, "states_at_the_fermi_level_per_eV_per_atom": 0.33, "mean_states_per_eV_per_atom_in_ranges_from_the_fermi_level": {"−1.5 to 0 eV": 0.35, "−0.3 to 0 eV": 0.27, "0 to 0.3 eV": 0.35, "0 to 1.5 eV": 0.51}, "shares_at_the_fermi_level_percent": {"Ge 4p": 42, "La 5d": 25, "Ge 4s": 14, "Sr 4d": 8, "La 4f": 6, "the rest": 4}, "states_at_the_fermi_level_per_eV_per_atom_of_its_element": {"Sr 4d": 0.17, "La 5d": 0.5, "La 4f": 0.13, "Ge 4s": 0.069, "Ge 4p": 0.21}}, "structure": {"cell": {"a": 4.583, "c": 14.127}, "sites": [["Sr", "2a", 0, 0, 0], ["La", "2c", 0, 0.5, 0.25], ["Ge", "4e", 0, 0, 0.4128], ["Ge", "4f", 0, 0.5, 0.6653]], "relaxed_in": "r²SCAN", "starting_structure": "a calculated one from the Open Quantum Materials Database"}, "ground_state": {"method": "r²SCAN", "program": "our DFT code", "energy_above_hull_meV_per_atom": 22, "magnetic_order": "none"}, "notes_on_the_results": {"notes": ["Within 1.5 eV of the Fermi level the density of states, per eV and atom and averaged over about 0.1 eV, is highest (1.11) at the upper end of that range. Within 1.5 eV of the Fermi level it is lowest (0.23) at −0.35 eV."]}, "run_times": {"this_property": ["Our DFT code, r²SCAN single point with density of states, 2 runs (6 atoms, 8×8×8 k-mesh, 15×15×15 k-mesh for the density of states): 24 to 26 s each on 16 vCPUs (AMD EPYC).", "Of these, the runs added for the analysis of the shells (methods run: r²SCAN) used 6.4 vCPU-minutes.", "Of these, the runs added for the analysis of the Fermi level (methods run: r²SCAN) used 6.9 vCPU-minutes.", "A calculation may also rest on runs that weren't added for it."]}}